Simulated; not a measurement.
{"formula": "Ca2RuO4", "space_group": "P2_1/c", "property": "dilute substitutional solute", "of": {"solute": "Si"}, "method": {"name": "r²SCAN supercell, relaxed in a fixed cell and corrected for its strain", "program": "dft", "known_error": "In pure non-magnetic metals, plain r²SCAN missed 22 measured heats of solution by 0.13 eV on average and up to 0.5, 32 changes of volume by 0.6 Å³ and up to 3.8, with transition metals' the worst, and 18 bindings with a vacancy by 0.07 eV and up to 0.2, and all three heats at saturation were 0.3 to 0.7 eV too high; no compound was checked; no magnet was checked in this functional."}, "notes": ["An element's sites are numbered in the order in which the structure lists them.", "The remaining notes are on the crystal's structure and ground state.", "Without a U, r²SCAN can turn an insulating oxide or halide with moments into a metal.", "r²SCAN can give a metal moments that are too large, or that the real one lacks, and can choose the wrong order."], "caution": "The crystal's structure or ground state is in some doubt; see the notes after the results.", "structure": {"cell": {"a": 6.587, "b": 5.392, "c": 5.359, "beta": 112.57}, "sites": [["Ca", "4e", 0.3018, 0.0145, 0.6794], ["Ru", "2a", 0, 0, 0], ["O", "4e", 0.04, 0.6962, 0.8229], ["O", "4e", 0.3313, 0.0541, 0.1442]], "relaxed_in": "r²SCAN", "starting_structure": "a calculated one from the Materials Project"}, "values": {"replaces": "Ru", "heat_of_solution_from_its_element_eV": -5.34, "chemical_potential_of_the_replaced_atom_for_that_heat_from_its_element_eV": -0.4, "heat_of_solution_at_saturation_eV": 1.53, "change_of_volume_Å3_per_solute_atom": -11.5}, "ground_state": {"method": "r²SCAN", "program": "dft", "energy_above_hull_meV_per_atom": 24, "magnetic_order": "ferromagnetic"}, "notes_on_the_results": {"notes": ["One atom of Si took the place of one of Ru or Ca or O in a ferromagnetic supercell of 112 atoms that repeats every 8.5 Å, and the atoms were relaxed in the fixed cell. Each of eight unlike sites was calculated.", "Its heat of solution on Ru is −5.34 eV, counted from Si (space group Fd-3m), so dissolving it gives off heat. By these energies the host lies above a mixture of other phases, and so can't grow in equilibrium. The conditions that those would set stand in for its growth, and of them the one that favours the solute most is taken, with a chemical potential, counted from the element at 0 K, of −0.40 eV for Ru, in equilibrium with solid CaO from the Materials Project, solid CaRuO₃ from the Materials Project and solid Ca₄Ru₂O₉ (structure by analogy). The heat would be −5.34 eV on Ru, −2.77 eV on Ca, −2.69 eV on Ca, 3.25 eV on O2, 3.32 eV on O2, 4.61 eV on O1 and 4.68 eV on O1, in the growth that favours each. So those differences needn't be site preferences. The Si prefers the site of Ru to that of Ca by 2.58 eV where the host is grown poorest in Ru or Ca, and the site of Ru to that of Ca by 2.38 eV where it is poorest in O. At saturation the heat on Ru is 1.53 eV, with chemical potentials, counted from the elements at 0 K, of −6.48 eV for Si and 0.00 eV for Ru, in equilibrium with solid CaO from the Materials Project, solid CaRuO₃ from the Materials Project and solid Ca₂SiO₄ from the Materials Project. The higher the heat at saturation, the less dissolves. The host lies 24 meV per atom above its competing phases of other formulas, and is taken as level with them for the chemical potentials, which is a convention: setting them by the host and some of those phases could move a heat by many times that much.", "With the Si on Ru, relaxing moves the nearest atoms: 6 O by 0.17 Å inwards on average. The Si stays on the site, and as nearest neighbours has 6 O at 1.80 to 1.84 Å. By the cell's stress and the host's bulk modulus, each atom of Si would shrink the crystal by 11.5 Å³, or 92% of a mean atom's volume. For the fixed cell's strain, 0.03 eV has been taken off its energy there. For a large misfit, larger cells changed the heats by up to 0.2 eV in our three tests, and may change them by more. The Si has next to no moment. It changes the crystal's net moment by −2.00 μB.", "On Ru the Si would change the volume by −11.5 Å³, and has 6 O at 1.82 Å. On Ca it would change the volume by −2.5 Å³, ends 0.91 Å off the site, and has 4 O at 1.62 to 1.73 Å. On Ca it would change the volume by −1.1 Å³, ends 0.94 Å off the site, and has 4 O at 1.62 to 1.73 Å. On O2 it would change the volume by +13.6 Å³, ends 1.00 Å off the site, and has 2 O at 1.69 to 1.76 Å.", "No site between the atoms was calculated. Each cell was relaxed again after the Si had been pushed 0.3 Å off its place, so that no symmetry could hold it. That gained no more than 0.02 eV. A lower form may still have been missed. Zero-point motion and the entropy of vibrations are left out.", "The remaining notes are on the crystal's structure and ground state.", "The crystal's relaxation began in space group Cmce with 14 atoms in the primitive cell, and didn't keep that symmetry.", "The gap depends on the magnetic order: on the k-points of the final runs in r²SCAN, an order with opposed spins at +6.4 meV per Ru has a gap of about 0.6 eV, where the given order has none.", "The ground state leaves out spin–orbit coupling, which is strong on Ru, and can change or remove the moments, and with them the order and any gap."]}, "run_times": {"this_property": ["Choice of a supercell, 2 runs: 1 to 2 s each on 16 vCPUs.", "r²SCAN single point (56 atoms, 210 k-points, spin-polarised): 16 s on one H100 GPU.", "r²SCAN single point, 4 runs (spin-polarised): from 6.7 min (56 atoms, 210 k-points) to 11 min (112 atoms, 105 k-points) on 16 vCPUs (AMD EPYC), summing to 34 min.", "r²SCAN single point, 6 runs (112 atoms, 105 k-points, spin-polarised): 8.9 to 11 min each on 32 vCPUs (AMD EPYC), summing to 60 min.", "r²SCAN relaxation in a fixed cell, 24 runs (112 atoms, 12 k-points, spin-polarised): from 2.1 min (5 steps) to 14 min (27 steps) on 16 vCPUs (AMD EPYC), summing to 2.0 h.", "Together these used 72 vCPU-hours and 16 s of an H100.", "Its runs, timed or not, include those on the perfect crystal, but not any shared ones behind its elements' energies and its competing phases."]}}